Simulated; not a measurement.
{"formula": "ZnV2O6", "space_group": "Pbcn", "property": "point defect", "of": {"defect": "O vacancy", "site": ["O", "8d", 0.0837, 0.1247, 0.5988]}, "method": {"name": "HSE06 supercell at one k-point, with the atoms held where r²SCAN left them after a search in PBEsol, and corrected for its size", "program": "VASP 6.6.1, with our DFT code for the band gap and the permittivities, and pydefect 0.10.1 for the correction", "known_error": "Seven anion vacancies' levels were 0.5 eV from measured ones on average."}, "notes": ["In such a compound of V, HSE06's gap may be too wide as well as too narrow, and the levels' depths err with it.", "The remaining notes are on the crystal's structure and ground state.", "In our tests on thirteen oxides of pentavalent V, the gap in r²SCAN was from 13% narrower than the measured one to 30% wider, and more often wider."], "caution": "Some of these results are doubtful; see the notes after them.", "structure": {"cell": {"a": 13.515, "b": 5.589, "c": 4.778}, "sites": [["Zn", "4c", 0, 0.188, 0.25], ["V", "8d", 0.1627, 0.3158, 0.7464], ["O", "8d", 0.0837, 0.1247, 0.5988], ["O", "8d", 0.0984, 0.3997, 0.0516], ["O", "8d", 0.2467, 0.3644, 0.4046]], "relaxed_in": "r²SCAN", "starting_structure": "a calculated one from the Materials Cloud three-dimensional crystals database, as copied in the data set Massive Atomic Diversity"}, "values": {"host_band_gap_eV": 3.51, "stable_charges": [2, 1, 0], "further_charges_may_be_stable": true, "transition_levels": [{"charges": "+2/+1", "above_valence_band_eV": 2.15, "below_conduction_band_eV": 1.36}, {"charges": "+1/0", "above_valence_band_eV": null, "below_conduction_band_eV": null}]}, "ground_state": {"method": "r²SCAN", "program": "our DFT code", "energy_above_hull_meV_per_atom": 11, "magnetic_order": "none"}, "notes_on_the_results": {"notes": ["Charges from +2 to 0 were calculated, in a supercell of 144 atoms whose images lie 11.1 Å apart. There, at one mean-value k-point, away from Γ, VASP relaxed eight defect structures with PBEsol, and then, with r²SCAN, the best at each charge that the defect held. A relaxation stops, often at its first step in the second functional, once it is predicted to gain under 4 meV more in the first or 8 meV in the second, and that gain is counted. One that runs out of steps may have up to 50 meV left. The size correction (after Kumagai and Oba) uses a static permittivity of 22 to 34 by axis. Of three sites it is on the one that is lowest at a charge of +2, by 0.38 and 0.39 eV in PBEsol. Its other charges were started only there, and on another site its levels may differ.", "VASP then ran HSE06 on three of the defect's structures and on the perfect cell, with the atoms held. Those are the states that were stable in r²SCAN or might become so, and the hybrid hasn't tested any other charge. The valence-band top is the perfect cell's highest level, moved by r²SCAN's step from its k-point to the true top, and the gap of 3.5 eV is HSE06's by our DFT code.", "As the Fermi level rises through the gap, the defect's charge goes from +2 to +1, then 0. (+2/+1) lies 2.15 eV above the valence-band top and 1.36 eV below the conduction-band bottom. (+1/0) isn't settled: at a charge of 0, a further electron may well be held like the one before it, but this method can't show by how much. It isn't known whether the defect can turn negative.", "Counting from the valence-band top, the study from r²SCAN's energies, in the same gap, has (+2/+1) at 2.68 eV; (+1/0) not settled. That study's energy at a charge of +1 isn't plain r²SCAN's, whose self-interaction tends to spread a carrier. The trapped electron's energy is taken from its orbital, as calculated in the same structure without that carrier.", "At a charge of +2, its nearest V (at first 1.67 Å away) moves about 0.55 Å outwards. At a charge of +1, with one unpaired electron and 81% of the atoms' spin on one V, its nearest V (at first 1.67 Å away) moves about 0.5 Å outwards.", "At a charge of +2, HSE06 leaves a force of 0.9 eV/Å, net of any in the perfect cell, on an atom, so that state might gain up to some tenths of an eV by relaxing. With self-interaction taken out, the study in r²SCAN traps an electron 0.83 eV from the conduction-band bottom, at a charge of +1. Methods can differ by half an eV or more on such a carrier, even on one structure.", "The remaining notes are on the crystal's structure and ground state.", "Another structure of this formula, one from the Materials Project in space group C2/m, lies 6 meV per atom below the crystal."]}, "run_times": {"this_property": ["Our DFT code, r²SCAN single point (36 atoms, 24 k-points): 17 s on 4 vCPUs (AMD EPYC).", "Our DFT code, HSE06 single point with band energies (36 atoms, 24 k-points, bands at 6 k-points): 4.4 min on 16 vCPUs (AMD EPYC).", "Our DFT code, r²SCAN single point with band energies (36 atoms, 64 k-points, bands at 4 k-points): 8 s on 16 vCPUs (AMD EPYC).", "Our DFT code, r²SCAN DFPT Γ-point phonons, permittivity and Born charges with their ground state (36 atoms, 40 k-points, further k-points of its own for the field's response): 1.8 min on 16 vCPUs (AMD EPYC).", "pydefect, finite-size charge corrections, 13 runs: 2 to 6 s each on 4 vCPUs, summing to 38 s.", "Its runs, timed or not, include those on the perfect crystal, and the semilocal search for the defect's structures."]}}